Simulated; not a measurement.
{"film": "amorphous SiO₂ with one OH group to six Si", "gas": "H₂O", "method": "Plane-wave PAW DFT in VASP 6.6.1, at Γ, in fixed periodic cells with one neutral molecule or atom of the gas. The learned potential PET-MAD-S 1.6, with D3, proposed the sites and paths, and chose the optimiser's steps. Any structure here was then relaxed on r²SCAN+rVV10's own forces, with a cutoff of 400 eV and VASP's standard PAW datasets for most non-metals. Those settings also gave the vibrations, and leave multiple bonds such as N₂'s about 1% too long. Energies are single points at those structures, with more accurate datasets and a cutoff of 600 eV, in r²SCAN+rVV10, rev-vdW-DF2, PBE0-D3(BJ) and r²SCAN. The last lacks long-range dispersion, and any of them may prefer another site or path than the first's. Spin is assumed to be absent. Energies have no zero-point or thermal term, unless they say so.", "cells": "The film is modelled by 5 periodic cells, with no surface, which were chosen from 12 for a low energy and a wide gap. Each was built from chosen groups, with no dangling bond, by Wooten, Winer and Weaire's bond switching on our own rough springs, at a chosen 2.15 g/cm³, so its chemistry is assumed, and a deposited film has more defects. The learned potential PET-MAD-S 1.6 then relaxed each, with or without a brief anneal, and kept whichever of 60 or more local disturbances lowered it, and r²SCAN+rVV10 relaxed it to zero stress. This case tried 5 of them, with their atoms relaxed again in VASP.", "check_against_measurements": "This case has no verdict of its own. r²SCAN+rVV10's medians, with zero-point energy, were compared with measurements by marks that were set beforehand. Plain, melt-quenched amorphous SiO₂ passes, against silica glass. For He, Ne, H₂, O₂, Ar and N₂ the barriers to diffusion are off by 0.11 eV (14%) on average, and the permeabilities, at 200 to 1,000 °C, by a factor of 5. With Kr too, the permeabilities' activation energies are off by 0.16 eV (19%). Ar's barriers are too high, and O₂'s and N₂'s too low. SiO₂ of ordinary density that was built by bond switching is too open: its permeabilities are about 30 times too high, and their activation energies just miss their mark of 25%. A looser set of four barriers to diffusion, whose real films may differ from these cells, is off by 44%, and misses its mark of 35%. He's in amorphous ZrSiO₄ is within 1%, and water's is too low by under 10% in SiO₂ and by about a quarter in porous SiCOH, but H₂'s in hydrogenated carbon is six times too high. Against membranes that probably have pores or defects, with no mark, the activation energies of He and H₂ in SiC:H are six to eight times too high, and in the most methylated SiCOH, He's is about 20% too high and CO₂'s a third of the measured one. So a deposited film may pass a gas far more easily than these cells do.", "known_errors": "These are of the barrier to permeation in r²SCAN+rVV10, with percentages of the values' mean size. A case's cells scatter by 0.42 eV (37%) on average, as a standard deviation, so a median of five is itself rough. In cells of 22 films, nearly all of light elements, eight k-points or single points in a second code (our DFT code) each moved it by under 0.01 eV (under 1%) on average. Relaxing at the final settings moved it by 0.02 eV (1%), mostly through one cell that fell by a fifth. In the learned potential, eight copies of the cell with one molecule lowered it by 0.04 eV (3%) on average, and by up to 0.12 eV, in the 20 that converged. A harder search from another seed gave the same value, to 0.03 eV, in 24 of 28 cells, a lower one in two, a higher one in one, and no path in one. ", "film_alone": {"atoms_in_a_cell": {"Si": 36, "O": 75, "H": 6}, "density_g_per_cm3": 2.19, "median_gap_at_Γ_eV": {"r²SCAN+rVV10": 6.13, "rev-vdW-DF2": 5.36, "PBE0-D3(BJ)": 8.2, "r²SCAN": 6.26}}, "definitions": "A cell's path is the lowest that was found on which the gas can go on without end, in any one direction, through the periodic film. A window is a narrow place between two voids, and a top is a maximum of the energy along a path. The barrier to permeation is the highest top's energy minus the free gas's, and is negative where the whole path lies below that. The barrier to diffusion is that top's energy minus the cell's lowest site's, for a gas that has come to equilibrium among the sites. The gas has to stay whole, with no new covalent bond, though it may bind to a metal's ion, and H₂O, NH₃, HF and H₂ to any cation. Nothing here includes pinholes, cracks, grain boundaries, pores wider than a cell or transport after a reaction, any of which can carry far more in a real film. The potential searched the windows, dropping any hop in which the gas reacts, and it alone shows that a path joins up. DFT converged those of its tops that could be the highest, and their rivals, and then relaxed to both sides of the highest. A ring is a loop of the film's bonds at that top. The gas is followed in straight lines from the top to the minima on both sides, and may cross the smallest ring well before or after the top, which counts only if that ring is still whole. A larger ring is also named if one was found around the gas at the top. A top's lowest vibration is taken for the one along the path, and is left out. The gas's vibrations are harmonic, with the film held. One whose force constant is negative or under 0.05 eV/Å² is listed as soft, and is raised to that wherever it's used. The film's strain energy is that of its atoms as they stand, with the gas taken away, minus the relaxed film's. Two of the film's atoms count as bonded up to 0.33 Å beyond their covalent radii's sum, but not a metal to a metal, Si or Ge, nor two cations that only share an edge. A bond is listed as broken or made only if their distance also changes by more than 0.5 Å.", "cells_with_a_value": 5, "doubts": ["Some of these results are doubtful; see the notes after them."], "median_barrier_to_permeation_eV": {"r²SCAN+rVV10": 0.1, "rev-vdW-DF2": 0.28, "PBE0-D3(BJ)": 0.21, "r²SCAN": 0.29}, "methods_with_dispersion_agree_on_that": {"on_the_sign": true, "spread_eV": 0.18, "as_a_percent_of_r²SCAN+rVV10's": 180}, "median_barrier_to_diffusion_eV": {"r²SCAN+rVV10": 0.87, "rev-vdW-DF2": 0.94, "PBE0-D3(BJ)": 0.89, "r²SCAN": 0.87}, "r²SCAN+rVV10's_medians_with_the_gas's_zero-point_energy_eV": {"permeation": 0.21, "diffusion": 0.85}, "rough_permeability": {"about": "By transition-state theory at each cell's highest top alone: (kT/h) × (q_top/q_gas) × exp(−E/kT) × L²/(3V) ÷ RT. E is the barrier to permeation with no zero-point energy, L the path's repeat and V the cell's volume. q_top is the partition function of the gas's vibrations there, less the lowest, and q_gas the free ideal gas's in a unit volume, both from the bottoms of their wells. Every method takes r²SCAN+rVV10's vibrations. For a dilute gas, the flux through a film is this times the difference in pressure, divided by the thickness. It leaves out other paths and tops, tunnelling, the film's own motion and any change in the film on heating. It's therefore uncertain by a power of ten at best, and by many where the barrier is high, the film is cold or the cells differ. At 25 °C the median cell's lowest site would be half full at about 1e1 Pa, above which the gas isn't dilute and this may not hold.", "median_log10_of_mol_per_m_s_Pa": {"25 °C": {"r²SCAN+rVV10": -18.7, "rev-vdW-DF2": -21.9, "PBE0-D3(BJ)": -20.7, "r²SCAN": -22.1}, "200 °C": {"r²SCAN+rVV10": -17.6, "rev-vdW-DF2": -19.6, "PBE0-D3(BJ)": -18.8, "r²SCAN": -19.7}, "400 °C": {"r²SCAN+rVV10": -17.0, "rev-vdW-DF2": -18.4, "PBE0-D3(BJ)": -17.8, "r²SCAN": -18.4}}, "r²SCAN+rVV10's_in_each_cell": {"25 °C": [-26.1, -12.0, -23.2, -18.0, -18.7], "200 °C": [-22.3, -13.1, -20.6, -17.0, -17.6], "400 °C": [-20.3, -13.5, -19.2, -16.4, -17.0]}}, "by_cell": {"cell 1": {"search": "The potential tried 71 windows and relaxed 90 hops among 90 sites, in 64,213 force calls. The path repeats after 20.6 Å. DFT was run at 2 of its 13 tops, and at 5 of rival paths.", "highest_top": {"energy_above_the_free_gas_eV": {"r²SCAN+rVV10": 0.52, "rev-vdW-DF2": 0.61, "PBE0-D3(BJ)": 0.64, "r²SCAN": 0.74}, "r²SCAN+rVV10": {"it_is": "a converged saddle", "zero-point_energy_above_the_free_gas's_eV": 0.14, "gas's_wavenumbers_per_cm": [400, 490, 530, 600, 820, 1610, 3450, 3610], "gas's_bonds_Å": [0.975, 0.982], "nearest_contacts_Å": "H···O 1.76, H···O 1.81, O···Si 1.85, H···O 2.13, H···O 2.26, O···O 2.35", "gas's_Bader_charge": -0.03, "from_its_centre_to_the_untouched_film's_nearest_atom_Å": 1.8, "film's_largest_move_Å": "O 0.54", "film's_strain_energy_eV": 1.81, "film's_bonds_changed": "none", "gas's_atoms_from_its_centre_Å": "O 0.03 0.01 -0.05; H -0.75 0.52 0.22; H 0.21 -0.68 0.63", "film's_atoms_within_4_Å_of_that_centre": "Si 0.71 -0.04 -1.78; O 1.70 -1.25 -0.97; O -0.84 0.43 -2.19; O -1.55 0.89 1.80; O -0.19 -1.29 2.23; O 1.68 1.26 -1.70; Si -0.59 0.16 2.87; O -2.19 1.95 -0.44; O 2.87 0.14 1.00; H 1.01 -2.76 -0.93; Si -2.20 1.26 -1.91; O 0.84 0.88 2.94; Si 3.07 -0.93 -0.18; Si -2.53 2.00 1.15; O 1.05 -0.71 -3.24; O 0.58 -3.61 -0.67; Si 2.30 2.68 -1.29; Si 0.62 -2.53 2.91; O 1.04 3.64 -0.95; O -3.50 0.29 -1.90"}}, "barrier_to_diffusion_eV": {"r²SCAN+rVV10": 1.27, "rev-vdW-DF2": 1.28, "PBE0-D3(BJ)": 1.32, "r²SCAN": 1.31}, "the_step_across_that_top_in_r²SCAN+rVV10": {"gas's_move_Å": 4.0, "film's_largest_move_Å": 0.4, "smallest_ring_found_that_the_gas_passes_through": "Si₇O₇", "top_above_the_minima_on_its_two_sides,_at_the_relaxations'_settings_eV": [0.68, 0.6]}}, "cell 2": {"search": "The potential tried 74 windows and relaxed 109 hops among 80 sites, in 71,264 force calls. The path repeats after 11.9 Å. DFT was run at 4 of its 14 tops, and at 2 of rival paths.", "highest_top": {"energy_above_the_free_gas_eV": {"r²SCAN+rVV10": -0.24, "rev-vdW-DF2": -0.12, "PBE0-D3(BJ)": -0.14, "r²SCAN": -0.06}, "r²SCAN+rVV10": {"it_is": "a converged saddle", "zero-point_energy_above_the_free_gas's_eV": 0.08, "gas's_wavenumbers_per_cm": [160, 210, 260, 300, 350, 1590, 3770, 3880], "gas's_bonds_Å": [0.965, 0.966], "nearest_contacts_Å": "H···O 2.34, H···O 2.45, H···O 2.47, H···O 2.51, O···O 2.86, H···Si 2.91", "gas's_Bader_charge": 0.0, "from_its_centre_to_the_untouched_film's_nearest_atom_Å": 2.34, "film's_largest_move_Å": "H 0.93", "film's_strain_energy_eV": 0.14, "film's_bonds_changed": "none", "gas's_atoms_from_its_centre_Å": "O -0.05 -0.01 0.05; H 0.17 0.78 -0.47; H 0.55 -0.70 -0.27", "film's_atoms_within_4_Å_of_that_centre": "O -0.62 -2.37 1.08; O -2.10 1.71 0.08; O 2.63 0.78 -0.45; O -2.20 -0.28 1.91; Si -2.20 1.31 1.63; Si -1.36 -1.60 2.33; O 1.12 2.79 -1.19; O -0.92 2.05 2.34; O -2.30 0.74 -2.32; Si 2.60 2.14 -1.31; Si -3.05 1.62 -1.21; O -0.29 -1.20 3.47; H -0.54 3.48 1.16; Si 3.77 -0.17 0.18; H -0.37 -1.29 -3.68; O 3.52 -0.37 1.75; O 0.46 -1.77 -3.54; O 2.19 -2.64 2.06"}}, "barrier_to_diffusion_eV": {"r²SCAN+rVV10": 0.56, "rev-vdW-DF2": 0.61, "PBE0-D3(BJ)": 0.57, "r²SCAN": 0.56}, "the_step_across_that_top_in_r²SCAN+rVV10": {"gas's_move_Å": 3.2, "film's_largest_move_Å": 0.7, "smallest_ring_found_that_the_gas_passes_through": "Si₁₂O₁₂", "top_above_the_minima_on_its_two_sides,_at_the_relaxations'_settings_eV": [0.32, 0.27]}}, "cell 3": {"search": "The potential tried 70 windows and relaxed 71 hops among 91 sites, in 52,177 force calls. The path repeats after 11.7 Å. DFT was run at 4 of its 21 tops, and at 5 of rival paths.", "highest_top": {"energy_above_the_free_gas_eV": {"r²SCAN+rVV10": 0.33, "rev-vdW-DF2": 0.41, "PBE0-D3(BJ)": 0.42, "r²SCAN": 0.53}, "r²SCAN+rVV10": {"it_is": "a converged saddle", "zero-point_energy_above_the_free_gas's_eV": 0.13, "gas's_wavenumbers_per_cm": [300, 390, 590, 610, 670, 1630, 3550, 3590], "gas's_bonds_Å": [0.974, 0.974], "nearest_contacts_Å": "H···O 1.62, H···O 1.64, O···H 2.21, O···Si 2.42, O···O 2.51, O···O 2.51", "gas's_Bader_charge": -0.02, "from_its_centre_to_the_untouched_film's_nearest_atom_Å": 2.25, "film's_largest_move_Å": "H 1.70", "film's_strain_energy_eV": 0.77, "film's_bonds_changed": "none", "gas's_atoms_from_its_centre_Å": "O 0.05 0.00 0.04; H -0.34 -0.75 -0.45; H -0.44 0.80 -0.22", "film's_atoms_within_4_Å_of_that_centre": "H 1.32 0.60 -1.66; Si 0.68 0.23 2.37; O -0.57 -1.69 -1.74; O -0.41 2.44 -0.34; O 1.14 1.60 1.63; O 1.26 -1.21 1.87; O -0.92 0.19 2.73; Si 0.80 2.86 0.70; O 0.30 -3.15 0.22; O 1.98 0.95 -2.30; Si 0.76 -2.74 1.73; Si 0.21 -3.11 -1.39; Si -1.96 -1.36 -2.53; O -1.95 0.18 -3.01; Si -1.87 3.07 -0.73; O -3.06 2.32 0.10; O -3.19 -1.53 -1.50; H 1.09 2.55 -2.72; O 3.82 0.68 -0.45; O 2.12 3.32 -0.08"}}, "barrier_to_diffusion_eV": {"r²SCAN+rVV10": 1.18, "rev-vdW-DF2": 1.23, "PBE0-D3(BJ)": 1.18, "r²SCAN": 1.19}, "the_step_across_that_top_in_r²SCAN+rVV10": {"gas's_move_Å": 2.4, "film's_largest_move_Å": 1.2, "smallest_ring_found_that_the_gas_passes_through": "Si₇O₇", "top_above_the_minima_on_its_two_sides,_at_the_relaxations'_settings_eV": [0.45, 0.42]}}, "cell 4": {"search": "The potential tried 75 windows and relaxed 93 hops among 67 sites, in 57,014 force calls. The path repeats after 11.6 Å. DFT was run at 4 of its 11 tops, and at 8 of rival paths.", "highest_top": {"energy_above_the_free_gas_eV": {"r²SCAN+rVV10": 0.08, "rev-vdW-DF2": 0.19, "PBE0-D3(BJ)": 0.2, "r²SCAN": 0.28}, "r²SCAN+rVV10": {"zero-point_energy_above_the_free_gas's_eV": 0.1, "gas's_wavenumbers_per_cm": [180, 290, 310, 370, 500, 1620, 3750, 3850], "gas's_bonds_Å": [0.965, 0.968], "nearest_contacts_Å": "H···O 1.97, H···O 2.09, O···O 2.52, O···Si 2.53, O···O 2.59, O···O 2.79", "gas's_Bader_charge": 0.0, "from_its_centre_to_the_untouched_film's_nearest_atom_Å": 2.04, "film's_largest_move_Å": "O 0.55", "film's_strain_energy_eV": 0.39, "film's_bonds_changed": "none", "gas's_atoms_from_its_centre_Å": "O 0.00 -0.04 0.06; H 0.33 0.87 -0.04; H -0.29 -0.28 -0.83", "film's_atoms_within_4_Å_of_that_centre": "O 0.24 -0.56 2.51; Si 1.10 -1.64 1.67; O 0.20 -2.55 0.65; O 0.97 1.91 -1.59; O -1.39 0.89 -2.17; O 2.43 -1.06 0.98; O -2.32 -0.84 1.65; Si -1.33 -0.44 2.84; Si -0.27 1.96 -2.63; O 3.17 1.02 -0.43; O -3.33 0.61 -0.42; Si 2.59 1.77 -1.71; Si -3.49 -0.72 0.57; H -2.76 2.38 0.37; Si -3.00 0.67 -2.02; Si 3.67 -0.30 0.33; O -1.69 1.08 3.22; O 0.06 3.02 2.56; O -3.40 -2.03 -0.35; Si -0.46 -3.95 0.26"}}, "barrier_to_diffusion_eV": {"r²SCAN+rVV10": 0.87, "rev-vdW-DF2": 0.84, "PBE0-D3(BJ)": 0.89, "r²SCAN": 0.87}, "the_step_across_that_top_in_r²SCAN+rVV10": {"gas's_move_Å": 5.5, "film's_largest_move_Å": 1.1, "smallest_ring_found_that_the_gas_passes_through": "Si₇O₇", "top_above_the_minima_on_its_two_sides,_at_the_relaxations'_settings_eV": [0.45, 0.7]}}, "cell 5": {"search": "The potential tried 72 windows and relaxed 61 hops among 71 sites, in 51,344 force calls. The path repeats after 12.0 Å. DFT was run at 3 of its 14 tops, and at 5 of rival paths. It found a dip beside the highest, and so searched on beyond that.", "highest_top": {"energy_above_the_free_gas_eV": {"r²SCAN+rVV10": 0.1, "rev-vdW-DF2": 0.28, "PBE0-D3(BJ)": 0.21, "r²SCAN": 0.29}, "r²SCAN+rVV10": {"it_is": "a converged saddle", "zero-point_energy_above_the_free_gas's_eV": 0.11, "gas's_wavenumbers_per_cm": [210, 310, 420, 520, 550, 1610, 3700, 3790], "gas's_bonds_Å": [0.968, 0.97], "nearest_contacts_Å": "H···O 1.93, H···O 2.01, O···H 2.09, H···O 2.44, O···O 2.52, H···Si 2.64", "gas's_Bader_charge": 0.01, "from_its_centre_to_the_untouched_film's_nearest_atom_Å": 2.13, "film's_largest_move_Å": "H 1.62", "film's_strain_energy_eV": 0.56, "film's_bonds_changed": "none", "gas's_atoms_from_its_centre_Å": "O 0.02 0.05 -0.03; H 0.58 -0.69 0.26; H -0.89 -0.17 0.23", "film's_atoms_within_4_Å_of_that_centre": "H 0.94 1.92 -0.21; O 1.42 -1.69 -1.25; O 0.86 0.76 -2.30; O -0.28 -0.36 2.59; Si 0.69 -0.86 -2.44; O -2.51 -0.07 1.27; O 0.81 2.87 -0.02; O -1.79 2.42 0.37; O -0.85 -1.29 -2.61; Si 0.43 1.04 3.00; Si -1.83 -0.78 2.61; Si -0.44 3.13 0.97; O 1.95 0.99 2.50; O -0.23 2.38 2.41; Si -2.94 1.52 1.05; H 2.05 -2.39 -1.52; O 3.41 -0.60 0.97; Si 0.33 2.09 -3.02; O -1.04 2.73 -2.43"}}, "barrier_to_diffusion_eV": {"r²SCAN+rVV10": 0.85, "rev-vdW-DF2": 0.94, "PBE0-D3(BJ)": 0.89, "r²SCAN": 0.86}, "the_step_across_that_top_in_r²SCAN+rVV10": {"gas's_move_Å": 3.7, "film's_largest_move_Å": 0.9, "smallest_ring_found_that_the_gas_passes_through": "Si₁₁O₁₁", "larger_ring_found_around_the_gas_at_the_top": "Si₁₂O₁₂", "top_above_the_minima_on_its_two_sides,_at_the_relaxations'_settings_eV": [0.08, 0.64]}}}, "notes_on_the_results": {"doubts": ["The search in cell 1 stopped at its limit, so a lower path is more likely to have been missed there.", "The search in cell 2 stopped at its limit, so a lower path is more likely to have been missed there.", "The search in cell 3 stopped at its limit, so a lower path is more likely to have been missed there.", "The search in cell 5 stopped at its limit, so a lower path is more likely to have been missed there."]}, "run_times": ["r²SCAN+rVV10 relaxation and vibrations of the free gas, in VASP (3 atoms): 507 s on 16 vCPUs (Intel Xeon).", "single points in r²SCAN+rVV10, then rev-vdW-DF2, then r²SCAN, then PBE0-D3(BJ), in VASP, 16 runs (3 to 120 atoms): 158 to 2,043 s each on 16 vCPUs (AMD EPYC, Intel Xeon).", "r²SCAN+rVV10 relaxation of the film alone, in VASP, 10 runs (117 atoms): 204 to 702 s each on 16 vCPUs (AMD EPYC, Intel Xeon).", "the search for sites and paths with the learned potential PET-MAD-S 1.6, 5 runs (120 atoms): 8,207 to 11,383 s each on 16 vCPUs (AMD EPYC).", "r²SCAN+rVV10 relaxation of the gas at a site, in VASP, 20 runs (120 atoms): 176 to 594 s each on 16 vCPUs (AMD EPYC, Intel Xeon).", "r²SCAN+rVV10 search for the saddle at a top, in VASP, 43 runs (120 atoms): 352 to 4,112 s each on 16 vCPUs (AMD EPYC, Intel Xeon).", "r²SCAN+rVV10 relaxations from both sides of the highest top, in VASP, 5 runs (120 atoms): 1,054 to 2,857 s each on 16 vCPUs (AMD EPYC).", "single points in r²SCAN+rVV10, in VASP, 10 runs (117 atoms): 308 to 460 s each on 16 vCPUs (AMD EPYC, Intel Xeon).", "r²SCAN+rVV10 vibrations of the gas in the held film, in VASP, 10 runs (120 atoms): 824 to 3,873 s each on 16 vCPUs (AMD EPYC, Intel Xeon)."]}